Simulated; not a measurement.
{"formula": "CrVO3", "space_group": "P1", "property": "magnetic ground state among collinear orders", "method": {"name": "r²SCAN+U (U = 1 eV on Cr and 1 eV on V)", "program": "dft", "known_error": "On oxides and halides with a U in our tests, it told rightly whether a magnet has a net moment or is an antiferromagnet in 158 of 184, missed measured ordered moments by 0.3 μB on average, and gave an order to 10 of 11 that really have none. Its competing phases and elements may have used any of our builds. Put on one zero, their energies agreed within 0.13 meV per atom in nine of ten, but about one magnetic run in fifty ended in another state."}, "notes": ["The moments are spins alone, and a site's is that within a sphere whose radius is about 0.4 of its atom's shortest bond.", "A label such as Cr1 counts that element's sites, in the structure's order.", "In our tests on oxides, the gap in r²SCAN with a U missed measured ones by 0.5 eV on average, and was about as often too wide as too narrow."], "caution": "Some of these results are doubtful; see the notes after them.", "structure": {"cell": {"a": 4.99, "b": 5.422, "c": 7.393, "alpha": 83.19, "beta": 89.89, "gamma": 90.02}, "sites": [["Cr", "1a", 0, 0, 0], ["Cr", "1a", 0.0006, 0.0023, 0.5005], ["Cr", "1a", 0.5001, 0.89, 0.6952], ["Cr", "1a", 0.9984, 0.3944, 0.1951], ["V", "1a", 0.0018, 0.3955, 0.6958], ["V", "1a", 0.4982, 0.8985, 0.1982], ["V", "1a", 0.5004, 0.4969, 0.4956], ["V", "1a", 0.5029, 0.4994, 0.9963], ["O", "1a", 0.1538, 0.0416, 0.7508], ["O", "1a", 0.1547, 0.3469, 0.4407], ["O", "1a", 0.1932, 0.6978, 0.0948], ["O", "1a", 0.3027, 0.1999, 0.0943], ["O", "1a", 0.3477, 0.8553, 0.4447], ["O", "1a", 0.345, 0.5435, 0.7464], ["O", "1a", 0.6519, 0.852, 0.9444], ["O", "1a", 0.6569, 0.5458, 0.2529], ["O", "1a", 0.6957, 0.1925, 0.5983], ["O", "1a", 0.8056, 0.6983, 0.5997], ["O", "1a", 0.8453, 0.3508, 0.9465], ["O", "1a", 0.8523, 0.0474, 0.2507]], "relaxed_in": "r²SCAN+U (U = 1 eV on Cr and 1 eV on V)", "starting_structure": "a calculated one from the Materials Project"}, "values": {"magnetic_order": "antiferromagnetic", "kind_of_order_is_decided_in_this_method": true, "net_moment_μB_per_formula_unit": 0.0, "site_moments_μB": {"Cr1": [2.37, -2.37], "Cr2": [2.41, -2.41], "Cr3": [2.38, -2.38], "Cr4": [2.41, -2.41], "V1": [1.5, -1.5], "V2": [1.5, -1.5], "V3": [1.49, -1.49], "V4": [1.48, -1.48]}, "list_of_orders": [{"order": "the ground state's order (spins opposed in none of the Cr1–Cr4 pairs at 2.71 Å, all of the Cr2–V1 pairs at 2.72 Å, all of the V2–V4 pairs at 2.78 Å, all of the Cr3–V2 pairs at 3.66 Å, all of the Cr2–V3 pairs at 3.67 Å and all of the Cr3–V1 pairs at 3.67 Å)", "energy_meV_per_magnetic_atom": -22}, {"order": "spins opposed in all of the Cr1–Cr4 pairs at 2.71 Å, all of the Cr2–V1 pairs at 2.72 Å, all of the V2–V4 pairs at 2.78 Å, none of the Cr3–V2 pairs at 3.66 Å, all of the Cr2–V3 pairs at 3.67 Å and none of the Cr3–V1 pairs at 3.67 Å", "energy_meV_per_magnetic_atom": -16.3}, {"order": "spins opposed in all of the Cr1–Cr4 pairs at 2.71 Å, none of the Cr2–V1 pairs at 2.72 Å, all of the V2–V4 pairs at 2.78 Å, none of the Cr3–V2 pairs at 3.66 Å, none of the Cr2–V3 pairs at 3.67 Å and none of the Cr3–V1 pairs at 3.67 Å", "energy_meV_per_magnetic_atom": -13.2}, {"order": "parallel spins", "energy_meV_per_magnetic_atom": 0}, {"order": "Cr opposed to V (spins opposed in none of the Cr1–Cr4 pairs at 2.71 Å, all of the Cr2–V1 pairs at 2.72 Å, none of the V2–V4 pairs at 2.78 Å, all of the Cr3–V2 pairs at 3.66 Å, all of the Cr2–V3 pairs at 3.67 Å and all of the Cr3–V1 pairs at 3.67 Å)", "energy_meV_per_magnetic_atom": 0.3}]}, "ground_state": {"method": "r²SCAN+U", "program": "dft", "energy_above_hull_meV_per_atom": 6}, "notes_on_the_results": {"notes": ["By their coarse meshes of k-points, the list's energies can be several meV off.", "Spins are opposed in all of the Cr2–V1 pairs at 2.71 Å and in none of the Cr1–Cr4 pairs at 2.72 Å.", "This is the lowest state found from 51 collinear starts. The list's distances and energies, per Cr or V atom, are from rougher runs with fewer k-points, on the structure relaxed from parallel spins. With the two compared states relaxed and with the full k-points, this state lies 28 meV per Cr or V atom below parallel spins. The list leaves out further states, from −12.0 up.", "The electrons with a U may settle in several states, and this is the lowest that a search found in this cell."]}}